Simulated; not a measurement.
{"formula": "PbTiF5", "space_group": "C2/c", "property": "orbital make-up of the electronic states", "method": {"name": "r²SCAN+U (U = 1.4 eV on Ti), with Löwdin's projections of the states", "program": "our DFT code", "known_error": "In our tests on eleven compounds of Cr to Ni, VASP's U, which acts on other orbitals than our DFT code's, gave the d states 1 to 9 points more of the valence edge, in one made the lowest empty state another band's, and moved the d states' centre up by up to 0.4 eV and the anion's p down by up to 0.6 in the five where those were compared, while another choice of orbitals often changes a share by 10 to 60% of itself."}, "notes": ["Our DFT code projects the states on free atoms' orbitals, made orthogonal by Löwdin's method, and our own script averages over energy, so counts and shares are approximate.", "A shell's centre is the mean energy of the middle 80% of its filled states, over all its element's atoms, and its marks are the means around their 10% and 90% points. Its count includes its share of the bonds, so a formally empty shell has one too.", "What a shell has below the lowest energy that is counted, as in the 2s bands of N, O and F, is left out, so its count can be short.", "Energies are from the valence-band top, and states are counted down to −12 eV, or −17 for Pb 6s. A shell may have gaps between its marks, so its centre is a mean and needn't be a level. Weight in a distant band can pull a mark far out, and the centre too.", "The U lowers the filled states of the shell that it acts on and raises the empty ones, so these figures depend on its size.", "The shares of the highest filled and the lowest empty state are means over any states that are degenerate with them. Those within 0.3 eV can differ, since a flatter band nearby can outweigh that state.", "The rest of the states lies in shells that aren't named, such as most elements' outer s, or in no orbital, as between the atoms. Most metals' empty p shells aren't projected on, so their neighbours' counts and shares take in part of that weight.", "These states are calculated without spin–orbit coupling, which would split Pb 6p.", "The remaining notes are on the crystal's structure and ground state.", "In our tests on five chlorides and bromides, the gap in r²SCAN with a U was up to 1.5 eV too narrow. We have tested no fluoride, whose gap may be several eV too narrow.", "With spin–orbit coupling a gap in r²SCAN+U is usually too narrow, so it needn't be nearer the real one than the gap without.", "r²SCAN+U can choose the wrong magnetic order, or give one to a crystal that really has none.", "A U can give moments to a compound with one d electron that really has none, as it does the metal SrVO₃, and VO₂, whose ions really pair."], "caution": "The crystal's structure or ground state is in some doubt; see the notes after the results.", "values": {"filled_shells": {"Pb 6s": {"electrons_per_atom": 1.9, "centre_eV": -6.83, "lower_mark_eV": -9.1, "upper_mark_eV": -3.1}, "Pb 6p": {"electrons_per_atom": 0.6, "centre_eV": -6.27, "lower_mark_eV": -7.0, "upper_mark_eV": -4.7}, "Ti 3d": {"electrons_per_atom": 1.9, "centre_eV": -3.39, "lower_mark_eV": -6.9, "upper_mark_eV": 0.0}, "F 2p": {"electrons_per_atom": 5.6, "centre_eV": -5.52, "lower_mark_eV": -6.9, "upper_mark_eV": -4.4}}, "shares_within_0.3_eV_of_the_valence_band_top_percent": {"Ti 3d": 86, "F 2p": 11, "Pb 6p": 1, "the rest": 1}, "shares_within_0.3_eV_of_the_conduction_band_bottom_percent": {"Ti 3d": 87, "F 2p": 9, "Pb 6p": 2, "the rest": 2}, "shares_of_the_highest_filled_state_percent": {"Ti 3d": 84, "F 2p": 14, "Pb 6p": 1, "the rest": 1}, "shares_of_the_lowest_empty_state_percent": {"Ti 3d": 85, "F 2p": 8, "Pb 6p": 4, "the rest": 3}}, "structure": {"cell": {"a": 9.381, "b": 6.939, "c": 7.96, "beta": 113.61}, "sites": [["Pb", "4e", 0, 0.4625, 0.25], ["Ti", "4a", 0, 0, 0], ["F", "4e", 0, 0.0682, 0.25], ["F", "8f", -0.0105, 0.2881, 0.9558], ["F", "8f", 0.2204, -0.0129, 0.6022]], "relaxed_in": "r²SCAN+U (U = 1.4 eV on Ti)", "starting_structure": "a calculated one from the Alexandria database"}, "ground_state": {"method": "r²SCAN+U", "program": "our DFT code", "energy_above_hull_meV_per_atom": 9, "magnetic_order": "antiferromagnetic"}, "notes_on_the_results": {"notes": ["The remaining notes are on the crystal's structure and ground state.", "In rougher runs, whose k-points may differ, another magnetic order lies only 2.1 meV per Ti above the one that is given, and has a gap in r²SCAN+U that is about 0.4 eV narrower.", "The electrons with a U may settle in several states, and this is the lowest that a search found in this cell."]}, "run_times": {"this_property": ["Our DFT code, r²SCAN+U single point with density of states (14 atoms, 100 k-points, 968-point k-mesh for the density of states, spin-polarised): 2.4 min on 16 vCPUs (Intel Xeon)."]}}